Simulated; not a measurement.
{"formula": "Y4SnTe4", "space_group": "C2/m", "property": "Seebeck coefficient against doping and temperature", "of": {"carriers": "holes"}, "method": {"name": "Boltzmann equation at a constant relaxation time, on HSE06's bands with spin–orbit coupling, as our own script fitted them to its levels and r²SCAN's", "program": "The DFT code and BoltzTraP2 26.3.1", "known_error": "In our tests on five undoped semimetals at 300 K, it had the wrong sign in two, and missed the measured coefficients by 8 to 79 μV/K, while it gave another, Fe₂VAl, a false gap of about 1 eV. In later tests with the DFT code on ScAs and WSi₂, whose bands overlap by over 1 eV, it had the right signs, and missed their small coefficients by up to 7 μV/K. Our only test on a doped crystal whose bands overlap by over 0.1 eV in r²SCAN was Cu₃SbSe₄, which is really a semiconductor, and there it missed measured coefficients by up to 370 μV/K. Our checks add no k-points between the lines that a note describes, so a value can occasionally be off by several times what they show, above all where many bands cross near an edge, as in a supercell."}, "notes": ["Each mass is that of one parabolic band with as many holes and the same conductivity or Seebeck coefficient. Those are of the holes alone, and count the undoped crystal's own among them.", "The values without an axis are for grains of all orientations side by side. In so low a symmetry the axes are the conductivity's principal ones, which are found anew at each doping and temperature.", "While one sign of carrier conducts, the coefficient depends on how the relaxation time changes with energy, and not on its length. The second set of values has scattering in proportion to the density of states, which in doped crystals missed measurements by more, nearly always falling short, and sometimes had the wrong sign. Among undoped semimetals it had the measured sign in CoSi, NbP, NbAs, TaAs and ScAs, but on r²SCAN's bands not in Fe₂VAl.", "Doping only moves the Fermi level in the static crystal's bands, which is crude at 10²¹ per cm³. Phonon drag and polarons are left out, and whether the crystal can be so doped or so heated isn't calculated."], "caution": "Some of these results are doubtful; see the notes after them.", "values": {"net_doping_per_cm3": [1e+18, 1e+19, 1e+20, 1e+21], "seebeck_coefficient_microvolt_per_K": {"300 K": [-38, -36, -1, 16], "600 K": [-51, -48, -6, 30], "900 K": [-54, -51, -16, 44]}, "seebeck_coefficient_with_scattering_by_density_of_states_microvolt_per_K": {"300 K": [0, 2, 16, -8], "600 K": [-2, 0, 10, -8], "900 K": [-8, -7, 2, -7]}, "seebeck_coefficient_by_axis_microvolt_per_K": {"best conducting": {"300 K": [-26, -24, 3, 19], "600 K": [-34, -31, 5, 35], "900 K": [-33, -30, 2, 48]}, "second": {"300 K": [-44, -42, -5, 9], "600 K": [-60, -57, -12, 20], "900 K": [-67, -64, -25, 33]}, "third": {"300 K": [-62, -60, -7, 14], "600 K": [-82, -79, -31, 29], "900 K": [-88, -86, -53, 46]}}, "conductivity_over_relaxation_time_1e18_per_ohm_m_s": {"300 K": [15, 15, 12, 46], "600 K": [17, 17, 15, 45], "900 K": [21, 20, 19, 43]}, "conductivity_over_relaxation_time_by_axis_1e18_per_ohm_m_s": {"best conducting": {"300 K": [24, 24, 22, 82], "600 K": [27, 27, 26, 81], "900 K": [32, 32, 31, 78]}, "second": {"300 K": [12, 11, 8.9, 33], "600 K": [13, 13, 11, 32], "900 K": [16, 16, 15, 30]}, "third": {"300 K": [9.0, 8.6, 6.2, 21], "600 K": [11, 11, 8.5, 21], "900 K": [13, 13, 11, 21]}}, "undoped_seebeck_coefficient_microvolt_per_K": {"300 K": -38, "600 K": -51, "900 K": -54}, "undoped_seebeck_coefficient_with_scattering_by_density_of_states_microvolt_per_K": {"300 K": -1, "600 K": -2, "900 K": -8}, "undoped_seebeck_coefficient_by_axis_microvolt_per_K": {"best conducting": {"300 K": -26, "600 K": -34, "900 K": -34}, "second": {"300 K": -44, "600 K": -60, "900 K": -67}, "third": {"300 K": -62, "600 K": -82, "900 K": -89}}, "undoped_conductivity_over_relaxation_time_1e18_per_ohm_m_s": {"300 K": 15, "600 K": 17, "900 K": 21}, "undoped_conductivity_over_relaxation_time_by_axis_1e18_per_ohm_m_s": {"best conducting": {"300 K": 24, "600 K": 27, "900 K": 32}, "second": {"300 K": 12, "600 K": 13, "900 K": 16}, "third": {"300 K": 9.1, "600 K": 11, "900 K": 13}}, "undoped_carriers_of_each_sign_per_cm3": {"300 K": 6.9e+19, "600 K": 8.7e+19, "900 K": 1.2e+20}, "fermi_level_below_the_valence_band_top_eV": {"300 K": [0.25, 0.26, 0.32, 0.73], "600 K": [0.26, 0.27, 0.33, 0.72], "900 K": [0.28, 0.28, 0.33, 0.71]}, "conductivity_mass_in_electron_masses": {"300 K": [0.28, 0.28, 0.32, 0.62], "600 K": [0.31, 0.31, 0.34, 0.63], "900 K": [0.35, 0.35, 0.38, 0.65]}, "seebeck_mass_in_electron_masses": {"300 K": [0.24, 0.24, 0.29, 0.52], "600 K": [0.28, 0.29, 0.33, 0.51], "900 K": [0.33, 0.34, 0.37, 0.5]}, "highest_power_factor_over_relaxation_time_1e10_W_per_m_K2_s": {"300 K": 2.0, "600 K": 6.0, "900 K": 9.7}, "doping_at_that_power_factor_per_cm3": {"300 K": 3e+20, "600 K": 4e+20, "900 K": 6e+20}, "seebeck_coefficient_at_that_power_factor_microvolt_per_K": {"300 K": 31, "600 K": 48, "900 K": 54}, "overlap_of_these_bands_eV": 0.36}, "structure": {"cell": {"a": 14.519, "b": 4.357, "c": 10.672, "beta": 119.86}, "sites": [["Y", "4i", 0.1971, 0, 0.3004], ["Y", "4i", 0.4053, 0, 0.1009], ["Sn", "2a", 0, 0, 0], ["Te", "4i", 0.1977, 0, 0.7987], ["Te", "4i", 0.3981, 0, 0.5966]], "relaxed_in": "r²SCAN+rVV10", "starting_structure": "a guess, made by putting other elements into another crystal's structure, and relaxing or resizing it with learned potentials"}, "ground_state": {"method": "r²SCAN+rVV10", "program": "dft", "energy_above_hull_meV_per_atom": 8, "magnetic_order": "none"}, "notes_on_the_results": {"notes": ["The bands are r²SCAN's, corrected by a fit to HSE06's own levels at 41 k-points. Near the edges the fit misses a point that is left out of it by about 2 meV, on average.", "The bands have an overlap of 0.36 eV, against an overlap of 0.40 eV in r²SCAN with spin–orbit coupling. A narrow gap or an overlap can change much with the method, and these results with it. HSE06 was made self-consistent on a thin k-mesh, which can widen a narrow gap by about 0.05 eV.", "Within 0.3 eV of their top, the valence bands have maxima at Γ (one valley).", "The sums count the calculated bands' states within 1.2 eV of the band edges, with BoltzTraP2's limit on the Fermi function's argument (fd._FD_XMAX) set to 60. For the second set, our script finds the mean squared velocity at each energy in bins of 0.005 meV, on up to eight randomly shifted k-meshes.", "BoltzTraP2 interpolated the bands from 1,588 k-points that symmetry leaves distinct, and misses further points near the edges by about 1 meV. The crystal's lattice planes lie up to 9.3 Å apart, so each k-point near a band edge was put on a line of 12 across the zone, at right angles to those planes. As a check, the sums were repeated with lines of half as many, and with a Fourier series that is smoother from one line to the next, and on a coarser mesh of the interpolated bands, each time with other random shifts. That changes the given tables of Seebeck coefficients and conductivities by 1% or less, with a coefficient's size taken as at least 86 μV/K and at most 500.", "If the real crystal has a gap, even HSE06 may leave it too narrow or closed, since the structure was relaxed without one, which can move the bonds that set it.", "The undoped crystal's own electrons and holes change the coefficient by 10 μV/K or more up to 10²⁰ per cm³ at 300 K, up to 10²⁰ at 600 K and up to 10²⁰ at 900 K, and the second set's often at heavier doping and lower temperature too. Those values, of which some even have their sign reversed, hang on the overlap, and on giving electrons and holes the same relaxation time.", "The undoped values hang on the overlap, and the coefficient above all on the assumption that electrons and holes have the same relaxation time.", "The highest power factor is sought among the dopings of 10¹⁷ to 10²¹ per cm³ that give the coefficient the carriers' own sign, and leave the Fermi level within 0.5 eV of the overlap. At 300, 600 and 900 K its coefficient is under 100 μV/K in size, so the carriers' own conduction of heat would leave a poor thermoelectric."]}, "run_times": {"this_property": ["r²SCAN single point (9 atoms, 36 k-points): 13 s on 4 vCPUs (AMD EPYC).", "r²SCAN single point (9 atoms, 300 k-points): 17 s on 16 vCPUs (Intel Xeon).", "r²SCAN single point with band energies (9 atoms, 144 k-points, bands at 232 k-points): 35 s on 16 vCPUs (Intel Xeon).", "r²SCAN single point with band energies (9 atoms, 144 k-points, bands at 20 k-points): 27 s on 4 vCPUs (Intel Xeon).", "r²SCAN+SOC single point with band energies, 14 runs (9 atoms, 200 k-points): from 30 s (bands at 11 k-points) to 2.1 min (bands at 88 k-points) on 16 vCPUs (Intel Xeon), summing to 16 min.", "Gaussian-process model of a hybrid's correction to the bands, 3 runs: 1 to 2 s each on 4 vCPUs (AMD EPYC), summing to 5 s.", "HSE06+SOC single point with band energies, 3 runs (9 atoms, 24 k-points, light settings): from 82 s (bands at 9 k-points) to 4.4 min (bands at 12 k-points) on 16 vCPUs, summing to 8.7 min.", "r²SCAN+SOC single point with band energies, 7 runs (9 atoms, 200 k-points): from 45 s to 9.8 min (both of those: bands at 119 k-points) on 16 vCPUs (Intel Xeon), summing to 21 min.", "BoltzTraP2, band interpolation and Boltzmann transport, 4 runs (9 atoms): from 44 s to 1.7 min (both of those: 7 bands, 1,588 irreducible k-points) on 4 vCPUs (AMD EPYC), summing to 4.8 min.", "BoltzTraP2, band interpolation and search for valleys (9 atoms, 7 bands, 763 irreducible k-points): 27 s on 4 vCPUs (AMD EPYC).", "Together these used 13 vCPU-hours."]}}